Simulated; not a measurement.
{"series": "The asymmetric 40.5° boundary (5 -14 3)/(-5 -13 6) (Σ23) in cubic conductors", "what_changes": "the conductor", "about": "These values are gathered from the members' own records, and the series may have further members that aren't given here. A pair of members is compared in the methods that have both. The methods disagree on it if two put it in opposite orders, each by more than any stated margin, and it's otherwise too close to tell if one is within that margin. Signs are counted likewise. A percentage is null where the mean size is within the margin. Agreement between methods doesn't show that they're right.", "quantities": [{"quantity": "the specific resistance at 300 K, in fΩ m²", "methods_and_checks": [{"for": ["Cu (fcc)", "Ag (fcc)", "Al (fcc)", "Au (fcc)", "Ir (fcc)", "Mo (bcc)", "Nb (bcc)", "Rh (fcc)", "Ta (bcc)", "W (bcc)"], "about": "Plane-wave DFT, of one flat boundary in a small repeat, which r²SCAN relaxed from learned potentials' proposals. A resistance is from the Landauer transmission, and leaves out the perfect crystals' ballistic one. This method missed its lab check. As a share of what measured polycrystals show for each boundary crossed, which is itself uncertain by up to twofold, the median resistance of three to five clean general boundaries was about 110% in Al, 30% in Cu and 30% in Ni. Against less certain measurements it was about 110% in Ag, 50% in Au and 90% in Mo. In Zn the search gave too few boundaries to compare. Earlier studies by this method missed too, as real boundaries in bulk metals resisted more than the calculated ones. These energies haven't been compared with measurements."}, {"for": ["Al3Sc (L12)", "CoSi2 (fluorite)", "IrAl (CsCl type)", "NiAl (CsCl type)", "OsAl (CsCl type)", "RhAl (CsCl type)", "RuAl (CsCl type)", "ScAl (CsCl type)"], "about": "Plane-wave DFT, of one flat boundary in a small repeat, which r²SCAN relaxed from learned potentials' proposals. A resistance is from the Landauer transmission, and leaves out the perfect crystals' ballistic one. We found no usable measurement of the resistance of a boundary or fault in such a compound. On elemental metals' clean boundaries this method missed its lab check, as in earlier studies, since real polycrystals resisted up to several times as much. These energies haven't been compared with measurements."}, {"for": ["CoAl (CsCl type)"], "about": "A resistance is from the Landauer transmission, and leaves out the perfect crystals' ballistic one. We found no usable measurement of the resistance of a boundary or fault in such a compound. On elemental metals' clean boundaries this method missed its lab check, as in earlier studies, since real polycrystals resisted up to several times as much. These energies haven't been compared with measurements."}], "members": [{"member": "Cu (fcc)", "r²SCAN": 0.198, "PBEsol": 0.197, "LAK": 0.201}, {"member": "Ag (fcc)", "r²SCAN": 0.192, "PBEsol": 0.206, "LAK": 0.181}, {"member": "Al (fcc)", "r²SCAN": 0.407, "PBEsol": 0.355, "LAK": 0.419}, {"member": "Al3Sc (L12)", "r²SCAN": 1.7, "PBEsol": 1.68, "LAK": 1.73}, {"member": "Au (fcc)", "note": "In r²SCAN another form, within 0.01 J/m² of this one, resists 10% more.", "r²SCAN": 0.254, "PBEsol": 0.274, "LAK": 0.233, "PBEsol+SOC": 0.303}, {"member": "CoAl (CsCl type)"}, {"member": "CoSi2 (fluorite)", "note": "Fewer than two of the independent searches ended on a form that r²SCAN puts within 0.03 J/m² of this one, so a lower one may well exist. Atoms in the middle between the two boundaries lie up to 0.2 Å from the crystal's sites, so the junction is strained where it meets the perfect crystals, and a longer cell may give other values. In PBEsol: a crystal's potential in the slab strays from its bulk's by over 0.15 eV somewhere, so the slab may be too short.", "r²SCAN": 2.39, "PBEsol": 2.29, "LAK": 2.49}, {"member": "Ir (fcc)", "r²SCAN": 0.678, "PBEsol": 0.66, "LAK": 0.716, "PBEsol+SOC": 0.697}, {"member": "IrAl (CsCl type)", "note": "In r²SCAN another form, within 0.03 J/m² of this one, resists 12% less. In r²SCAN, PBEsol, LAK and PBEsol+SOC: a crystal's potential in the slab strays from its bulk's by over 0.15 eV somewhere, so the slab may be too short.", "r²SCAN": 7.69, "PBEsol": 7.04, "LAK": 9.47, "PBEsol+SOC": 8.01}, {"member": "Mo (bcc)", "r²SCAN": 0.926, "PBEsol": 0.889, "LAK": 0.974}, {"member": "Nb (bcc)", "note": "Atoms in the middle between the two boundaries lie up to 0.2 Å from the crystal's sites, so the junction is strained where it meets the perfect crystals, and a longer cell may give other values. In r²SCAN another form, within 0.01 J/m² of this one, resists 14% less.", "r²SCAN": 0.782, "PBEsol": 0.749, "LAK": 0.818}, {"member": "NiAl (CsCl type)", "r²SCAN": 0.794, "PBEsol": 0.77, "LAK": 0.826}, {"member": "OsAl (CsCl type)", "note": "Fewer than two of the independent searches ended on a form that r²SCAN puts within 0.03 J/m² of this one, so a lower one may well exist. In r²SCAN another form, within 0.03 J/m² of this one, resists 16% less.", "r²SCAN": 1.44, "PBEsol": 1.37, "LAK": 1.51, "PBEsol+SOC": 1.43}, {"member": "Rh (fcc)", "r²SCAN": 0.423, "PBEsol": 0.431, "LAK": 0.411}, {"member": "RhAl (CsCl type)", "note": "In r²SCAN another form, within 0.01 J/m² of this one, resists 8% more. In r²SCAN and PBEsol: a crystal's potential in the slab strays from its bulk's by over 0.15 eV somewhere, so the slab may be too short.", "r²SCAN": 3.53, "PBEsol": 3.44, "LAK": 3.75}, {"member": "RuAl (CsCl type)", "note": "In r²SCAN another form, within 0.02 J/m² of this one, resists 5% less.", "r²SCAN": 1.39, "PBEsol": 1.32, "LAK": 1.49}, {"member": "ScAl (CsCl type)", "note": "Atoms in the middle between the two boundaries lie up to 0.2 Å from the crystal's sites, so the junction is strained where it meets the perfect crystals, and a longer cell may give other values. In r²SCAN and PBEsol: a crystal's potential in the slab strays from its bulk's by over 0.15 eV somewhere, so the slab may be too short.", "r²SCAN": 4.42, "PBEsol": 4.36, "LAK": 4.57}, {"member": "Ta (bcc)", "r²SCAN": 0.876, "PBEsol": 0.809, "LAK": 0.974, "PBEsol+SOC": 0.822}, {"member": "W (bcc)", "r²SCAN": 1.53, "PBEsol": 1.4, "LAK": 1.82, "PBEsol+SOC": 1.71}]}, {"quantity": "the energy, in J/m²", "methods_and_checks": [{"for": ["Cu (fcc)", "Ag (fcc)", "Al (fcc)", "Au (fcc)", "Ir (fcc)", "Mo (bcc)", "Nb (bcc)", "Rh (fcc)", "Ta (bcc)", "W (bcc)"], "about": "Plane-wave DFT, of one flat boundary in a small repeat, which r²SCAN relaxed from learned potentials' proposals. A resistance is from the Landauer transmission, and leaves out the perfect crystals' ballistic one. This method missed its lab check. As a share of what measured polycrystals show for each boundary crossed, which is itself uncertain by up to twofold, the median resistance of three to five clean general boundaries was about 110% in Al, 30% in Cu and 30% in Ni. Against less certain measurements it was about 110% in Ag, 50% in Au and 90% in Mo. In Zn the search gave too few boundaries to compare. Earlier studies by this method missed too, as real boundaries in bulk metals resisted more than the calculated ones. These energies haven't been compared with measurements."}, {"for": ["Al3Sc (L12)", "CoSi2 (fluorite)", "IrAl (CsCl type)", "NiAl (CsCl type)", "OsAl (CsCl type)", "RhAl (CsCl type)", "RuAl (CsCl type)", "ScAl (CsCl type)"], "about": "Plane-wave DFT, of one flat boundary in a small repeat, which r²SCAN relaxed from learned potentials' proposals. A resistance is from the Landauer transmission, and leaves out the perfect crystals' ballistic one. We found no usable measurement of the resistance of a boundary or fault in such a compound. On elemental metals' clean boundaries this method missed its lab check, as in earlier studies, since real polycrystals resisted up to several times as much. These energies haven't been compared with measurements."}, {"for": ["CoAl (CsCl type)"], "about": "A resistance is from the Landauer transmission, and leaves out the perfect crystals' ballistic one. We found no usable measurement of the resistance of a boundary or fault in such a compound. On elemental metals' clean boundaries this method missed its lab check, as in earlier studies, since real polycrystals resisted up to several times as much. These energies haven't been compared with measurements."}], "members": [{"member": "Cu (fcc)", "r²SCAN": 1.05, "PBEsol": 1.11, "RPBE": 0.86}, {"member": "Ag (fcc)", "r²SCAN": 0.59, "PBEsol": 0.72, "RPBE": 0.47}, {"member": "Al (fcc)", "r²SCAN": 0.71, "PBEsol": 0.61, "RPBE": 0.54}, {"member": "Al3Sc (L12)", "r²SCAN": 1.17, "PBEsol": 1.15, "RPBE": 0.98}, {"member": "Au (fcc)", "note": "In r²SCAN another form, within 0.01 J/m² of this one, resists 10% more.", "r²SCAN": 0.43, "PBEsol": 0.59, "RPBE": 0.36}, {"member": "CoAl (CsCl type)"}, {"member": "CoSi2 (fluorite)", "note": "Fewer than two of the independent searches ended on a form that r²SCAN puts within 0.03 J/m² of this one, so a lower one may well exist. Atoms in the middle between the two boundaries lie up to 0.2 Å from the crystal's sites, so the junction is strained where it meets the perfect crystals, and a longer cell may give other values. In PBEsol: a crystal's potential in the slab strays from its bulk's by over 0.15 eV somewhere, so the slab may be too short.", "r²SCAN": 1.44, "PBEsol": 1.33, "RPBE": 1.16}, {"member": "Ir (fcc)", "r²SCAN": 1.99, "PBEsol": 2.17, "RPBE": 1.82}, {"member": "IrAl (CsCl type)", "note": "In r²SCAN another form, within 0.03 J/m² of this one, resists 12% less. In r²SCAN, PBEsol, LAK and PBEsol+SOC: a crystal's potential in the slab strays from its bulk's by over 0.15 eV somewhere, so the slab may be too short.", "r²SCAN": 1.55, "PBEsol": 1.51, "RPBE": 1.3}, {"member": "Mo (bcc)", "r²SCAN": 2.13, "PBEsol": 2.05, "RPBE": 1.89}, {"member": "Nb (bcc)", "note": "Atoms in the middle between the two boundaries lie up to 0.2 Å from the crystal's sites, so the junction is strained where it meets the perfect crystals, and a longer cell may give other values. In r²SCAN another form, within 0.01 J/m² of this one, resists 14% less.", "r²SCAN": 1.16, "PBEsol": 1.26, "RPBE": 1.14}, {"member": "NiAl (CsCl type)", "r²SCAN": 1.38, "PBEsol": 1.3, "RPBE": 1.14}, {"member": "OsAl (CsCl type)", "note": "Fewer than two of the independent searches ended on a form that r²SCAN puts within 0.03 J/m² of this one, so a lower one may well exist. In r²SCAN another form, within 0.03 J/m² of this one, resists 16% less.", "r²SCAN": 1.63, "PBEsol": 1.6, "RPBE": 1.43}, {"member": "Rh (fcc)", "r²SCAN": 1.68, "PBEsol": 1.87, "RPBE": 1.52}, {"member": "RhAl (CsCl type)", "note": "In r²SCAN another form, within 0.01 J/m² of this one, resists 8% more. In r²SCAN and PBEsol: a crystal's potential in the slab strays from its bulk's by over 0.15 eV somewhere, so the slab may be too short.", "r²SCAN": 1.72, "PBEsol": 1.68, "RPBE": 1.46}, {"member": "RuAl (CsCl type)", "note": "In r²SCAN another form, within 0.02 J/m² of this one, resists 5% less.", "r²SCAN": 1.68, "PBEsol": 1.68, "RPBE": 1.5}, {"member": "ScAl (CsCl type)", "note": "Atoms in the middle between the two boundaries lie up to 0.2 Å from the crystal's sites, so the junction is strained where it meets the perfect crystals, and a longer cell may give other values. In r²SCAN and PBEsol: a crystal's potential in the slab strays from its bulk's by over 0.15 eV somewhere, so the slab may be too short.", "r²SCAN": 0.73, "PBEsol": 0.77, "RPBE": 0.6}, {"member": "Ta (bcc)", "r²SCAN": 1.39, "PBEsol": 1.41, "RPBE": 1.28}, {"member": "W (bcc)", "r²SCAN": 2.77, "PBEsol": 2.62, "RPBE": 2.45}]}]}